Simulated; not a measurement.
{"formula": "ZnTiO3", "space_group": "R-3", "property": "vacancy", "of": {"defect": "Zn vacancy", "charge": 0}, "method": {"name": "r²SCAN supercell, relaxed in a fixed cell", "program": "dft", "known_error": "In 25 pure metals the vacancy's energy was 0.3 eV from the measured one on average and up to 1.1 eV off, and five vacancies other than O's in compounds with a gap were 0.2 to 1.1 eV too low; no alloy or metallic compound was checked, and of magnetic compounds only two oxides, whose O vacancies were 0.3 and 0.9 eV too high."}, "notes": ["It is in a supercell of 80 atoms that repeats every 10.1 Å.", "In the compound the chemical potential of Zn is at most its element's, and wherever it is lower, the vacancy costs less by as much.", "Only the neutral defect was calculated, though in a crystal with a gap a charged one may cost less.", "The remaining notes are on the crystal's structure and ground state.", "In a wide-gap oxide of Ti, V, Nb, Ta, Mo or W, the gap in r²SCAN is typically 0 to 15% below the measured edge of absorption, by our tests."], "caution": "Some of these results are doubtful; see the notes after them.", "values": {"formation_energy_with_its_atom_put_in_its_element_eV": 6.34, "element_as": "hcp Zn (space group P6_3/mmc)", "change_of_net_moment_muB": 0.0}, "structure": {"cell": {"a": 5.071, "c": 13.874}, "sites": [["Zn", "6c", 0, 0, 0.1395], ["Ti", "6c", 0, 0, 0.3542], ["O", "18f", 0.0163, 0.3702, 0.9209]], "relaxed_in": "r²SCAN", "starting_structure": "a calculated one from the Materials Project"}, "ground_state": {"method": "r²SCAN", "program": "dft", "energy_above_hull_meV_per_atom": 9, "magnetic_order": "none"}, "notes_on_the_results": {"notes": ["With no atom moved, it would take 7.49 eV in a run without spin, and perhaps far less with spin.", "Relaxing moves the nearest atoms: 6 O by between 0.29 Å inwards and 0.20 Å outwards. That counts only the distance from the site, and the whole move is up to 0.95 Å. The distances that shorten by 0.4 Å or more, to under 3.6 Å, are 1 O–O from 2.96 to 1.46 Å, 1 O–Ti from 3.65 to 2.91 Å, 1 O–Ti from 3.65 to 3.02 Å, 1 O–Zn from 3.34 to 2.91 Å, 1 O–Ti from 4.24 to 3.52 Å, 1 O–Zn from 3.86 to 2.97 Å and 1 more, which may include new bonds.", "The crystal's gap in r²SCAN is 3.48 eV, and the vacancy leaves 2.0 empty states in it, about 3.1 eV above the valence band. Its filled levels lie up to about 0.2 eV above the valence band.", "A learned potential (PET-OMat) gave DFT its first guess, and found no other low minimum by pushing the atoms around this vacancy. Four further starting structures for DFT had a new bond between two of the vacancy's anions. One of those gave the lowest form. Also relaxed: the same site from its first guess, 0.07 eV higher (its largest move is Zn's 0.14 Å); the same site from a starting structure with bonded anions, 0.48 eV higher (its largest move is O's 0.90 Å and its shortest new contact is O–O at 1.47 Å); the same site from a starting structure with bonded anions, 0.83 eV higher (its largest move is O's 1.15 Å, its shortest new contact is O–O at 1.46 Å and its highest filled level lies about 0.5 eV above the valence band); the same site from a starting structure with bonded anions, 1.49 eV higher.", "The remaining notes are on the crystal's structure and ground state.", "Only estimates put some other structures of this formula higher, so one may still be lower. They rest partly on a stored DFT result in the DFT code's r²SCAN, and partly on structures that a learned potential relaxed, and DFT didn't."]}, "run_times": {"this_property": ["The learned potential PET-OMat, relaxations of a supercell with a vacancy (79 atoms, 1 defect position): 36 s on 16 vCPUs (Intel Xeon).", "r²SCAN relaxation in a fixed cell, 6 runs (2×2×2 k-mesh): from 19 s (79 atoms, 4 steps) to 2.8 min (79 atoms, 14 steps) on 16 vCPUs, summing to 10 min.", "r²SCAN single point, 12 runs (79 atoms): from 21 s (25 k-points) to 2.0 min (2×2×2 k-mesh, spin-polarised) on 16 vCPUs, summing to 11 min.", "r²SCAN single point, 3 runs: from 5 s (10 atoms, 200 k-points) to 38 s (79 atoms, 2×2×2 k-mesh) on 4 vCPUs (AMD EPYC), summing to 48 s.", "Together these used 6.0 vCPU-hours.", "Its runs, timed or not, include those on the perfect crystal, but not any shared ones behind its element's energy."]}}